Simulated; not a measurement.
{"formula": "C14H11FN2OS", "space_group": "P-1", "property": "Bader charges", "method": {"name": "r²SCAN+rVV10, with Bader's analysis of the density", "program": "our DFT code", "known_error": "In our tests on over 100 crystals, our DFT code's and VASP's mean charges of an element differed by 0.01 e in the median, and by about 0.3 e at most, in perchlorates, where our DFT code's match a calculation with all the electrons."}, "notes": ["Sites are numbered by element in the order of the structure's list, and are given only where an element's atoms differ by 0.05 e or more.", "A Bader charge is not an oxidation state: in a salt it's usually smaller, and in an alloy it also counts how the atoms share the space.", "Our own script averages the atoms' charges, and gives any maximum of the density on a bond between two like atoms of a non-metal or metalloid to those atoms.", "The remaining notes are on the crystal's structure and ground state.", "In a crystal of molecules, the gap in r²SCAN+rVV10 was typically 35 to 45% narrower than by G₀W₀ in our tests."], "caution": "The crystal's structure or ground state is in some doubt; see the notes after the results.", "values": {"mean_charges_e": {"C": 0.2, "H": 0.16, "O": -1.21, "N": -1.32, "S": 0.02, "F": -0.7}, "charges_of_unlike_sites_e": {"C1": 0.0, "C2": -0.01, "C3": -0.03, "C4": 0.35, "C5": -0.02, "C6": -0.03, "C7": -0.02, "C8": 0.48, "C9": -0.03, "C10": 0.0, "C11": -0.03, "C12": -0.04, "C13": 0.71, "C14": 1.47, "H1": 0.1, "H2": 0.06, "H3": 0.09, "H4": 0.09, "H5": 0.07, "H6": 0.08, "H7": 0.51, "H8": 0.11, "H9": 0.06, "H10": 0.48, "H11": 0.06}, "mean_basin_volumes_Å3": {"C": 10.3, "H": 5.9, "O": 17.6, "N": 13.1, "S": 30.7, "F": 16.2}}, "structure": {"cell": {"a": 5.309, "b": 9.757, "c": 12.192, "alpha": 87.42, "beta": 92.7, "gamma": 94.33}, "sites": [["C", "2i", 0.0133, 0.2392, 0.3807], ["C", "2i", 0.0314, 0.0273, 0.6962], ["C", "2i", 0.0651, 0.7324, -0.0042], ["C", "2i", 0.0631, 0.3984, 0.8413], ["C", "2i", 0.1078, 0.3586, 0.9514], ["C", "2i", 0.1555, 0.6525, 0.2157], ["C", "2i", 0.1583, 0.0666, 0.2668], ["C", "2i", 0.1726, 0.8574, 0.5842], ["C", "2i", 0.1825, 0.1996, 0.3059], ["C", "2i", 0.2, 0.99, 0.6208], ["C", "2i", 0.2839, 0.7834, 0.0521], ["C", "2i", 0.3277, 0.743, 0.1618], ["C", "2i", 0.3374, 0.4952, 0.6941], ["C", "2i", 0.3866, 0.2957, 0.2621], ["H", "2i", 0.0199, 0.3423, 0.4106], ["H", "2i", 0.0281, 0.7638, 0.9106], ["H", "2i", 0.0472, 0.1314, 0.7244], ["H", "2i", 0.1902, 0.6228, 0.3012], ["H", "2i", 0.2787, 0.3979, 0.9951], ["H", "2i", 0.2898, 0.0381, 0.2081], ["H", "2i", 0.3203, 0.5728, 0.8415], ["H", "2i", 0.3482, 0.0622, 0.5903], ["H", "2i", 0.4209, 0.8522, 0.01], ["H", "2i", 0.4213, 0.399, 0.4079], ["H", "2i", 0.4984, 0.7809, 0.2066], ["O", "2i", 0.4666, 0.282, 0.1704], ["N", "2i", 0.2409, 0.4958, 0.7935], ["N", "2i", 0.4807, 0.3988, 0.3294], ["S", "2i", 0.2634, 0.3785, 0.5995], ["F", "2i", 0.3348, 0.8196, 0.5112]], "relaxed_in": "r²SCAN+rVV10", "starting_structure": "a measured one from the Crystallography Open Database"}, "ground_state": {"method": "r²SCAN+rVV10", "program": "our DFT code", "energy_above_hull_meV_per_atom": 234, "magnetic_order": "none"}, "notes_on_the_results": {"notes": ["The basins leave out 5% of the cell, where the density is under 0.001 electrons per bohr³.", "The remaining notes are on the crystal's structure and ground state.", "Its volume ends 7% smaller and its cell's a ends 6% shorter than in the measured structure from which it began. The calculation leaves out thermal and zero-point expansion."]}, "run_times": {"this_property": ["Our DFT code, r²SCAN+rVV10 single point with Bader charges (60 atoms, 64 k-points): 48 s on 16 vCPUs (Intel Xeon)."]}}